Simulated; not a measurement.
{"film": "amorphous In–Ga–Zn oxide (In:Ga:Zn = 4:2:3)", "defect": "none", "method": "Plane-wave PAW DFT in VASP 6.6.1, with the potentials In_d, Ga_d_GW, Zn, O and H, at 450 eV, in a periodic amorphous cell of about 72 metal atoms, made self-consistent at the one k-point (¼, ¼, ¼). Each run begins with a rough one in PBEsol, which in a charged cell gives a BRMIX warning, as it starts from neutral atoms. Every run is a single point at a structure that r²SCAN relaxed in our DFT code, in a cell that a learned potential had quenched. r²SCAN and LAK are meta-GGAs, and HSE06 is a screened hybrid. A shift is a core electron's binding energy, as XPS sees it, less its element's mean in the perfect cell. An initial-state shift has no hole, and is that of the depth of r²SCAN's 1s level, for the metals too. A shift with the hole comes from the cost in total energy of taking an electron from one atom's O 1s, In 3d, Ga 2p or Zn 2p shell and out of the cell, while the valence electrons relax, without spin, and the atoms and the other core electrons are held. That cost less the 1s level's depth is set against its mean over eight O, or two atoms of that metal, drawn at random from the perfect cell, and the difference is added to the initial-state shift. So a cell's drawn atoms of one element have the same mean shift in every method, and the methods' agreement on the metals is partly by construction. The crystals were relaxed in r²SCAN in VASP, and then run likewise. In, Ga and Zn count as bonded to O within 2.65, 2.35 and 2.5 Å, and to H within 2.45, 2.2 and 2.25, and H to O within 1.3.", "film's_making": "The film is modelled by 6 cubic, periodic and stoichiometric cells of 168 atoms, with no surface and no hydrogen of their own. A learned potential cooled each from a melt, at 10 K/ps from 1,900 to 700 K, at no pressure. 2 more of this film's cells were dropped for beginning to crystallise. r²SCAN relaxed the cells to zero pressure, though a cube keeps a shear stress of about 1 GPa, and aged them: it put a vacancy (neutral, and +2) or a proton at each O, or a hydride beside each metal atom, relaxed, undid that and relaxed again, and kept any form that was over 0.04 eV lower with no O–O or metal–metal bond. A wider search can still find lower ones. A sputtered or ALD film isn't made so, and its structure may differ.", "known_errors": "An initial-state shift can have the wrong sign beside a defect: in our first 450 or so defects, r²SCAN's hole added 0.4 to 1.0 eV at a hydroxyl, and took 0.3 to 1.0 eV from a metal with trapped electrons, 0.2 ± 0.1 from a hydride's metal and 0.1 ± 0.2 from an O beside a vacancy. Beside a charged defect that was alone, with no free carriers, the shifts would be roughly 0.2 eV higher for each positive charge and lower for each negative one, which can be 100% of them, and that isn't added. The few drawn atoms leave the zero of the shifts with a hole unsure by about 0.04 eV, or 8% of a shift of 0.5 eV. In five defects' cells, a cutoff of 600 eV or four k-points moved r²SCAN's shifts by at most 0.01 eV, or 2% of their mean size. Between gases, such shifts were within about 5% of those of PySCF with all electrons, though each metal had only two or three gases. No larger cell was tried, and no second code has repeated a film.", "lab_check": "Against hydroxyls' measured O 1s shifts in eight crystalline hydroxides and oxyhydroxides, r²SCAN's were 14% (0.16 eV) off on average, mostly too small, which passes our bar of 25%. LAK's and HSE06's were 12% off. In amorphous InGaZnO₄, ZnGa₂O₄ and ZnAl₂O₄, seven separations of O 1s from a metal's line, less the same in that metal's own oxide, were 92% (0.23 eV) off in r²SCAN, which misses that bar, though the sources themselves scatter by 0.1 to 0.3 eV. The shifts of metal–metal bonds in GaSe and InSe had the right sign and were 33% too small, but are too few for a test. No shift at a vacancy or a hydride was checked.", "summary_of": "XPS shifts", "density_g/cm³": 6.04, "cells": 6, "the Ga 2p shift of an atom drawn at random, with the hole, in eV": {"values": 12, "mean": {"r²SCAN": -0.08, "LAK": -0.08, "HSE06": -0.08}, "standard_deviation": {"r²SCAN": 0.26, "LAK": 0.27, "HSE06": 0.26}, "least": {"r²SCAN": -0.59, "LAK": -0.63, "HSE06": -0.61}, "most": {"r²SCAN": 0.28, "LAK": 0.32, "HSE06": 0.3}, "mean_by_the_atom's_neighbours,_or_for_a_hydroxyl's_H_by_its_O's": {"4 O (9 values)": {"r²SCAN": -0.1, "LAK": -0.11, "HSE06": -0.1}, "5 O (3 values)": {"r²SCAN": -0.02, "LAK": 0.01, "HSE06": -0.01}}}, "the In 3d shift of an atom drawn at random, with the hole, in eV": {"values": 12, "mean": {"r²SCAN": -0.02, "LAK": -0.02, "HSE06": -0.02}, "standard_deviation": {"r²SCAN": 0.25, "LAK": 0.26, "HSE06": 0.26}, "least": {"r²SCAN": -0.48, "LAK": -0.5, "HSE06": -0.5}, "most": {"r²SCAN": 0.31, "LAK": 0.34, "HSE06": 0.3}, "mean_by_the_atom's_neighbours,_or_for_a_hydroxyl's_H_by_its_O's": {"5 O (5 values)": {"r²SCAN": 0.1, "LAK": 0.1, "HSE06": 0.11}, "6 O (7 values)": {"r²SCAN": -0.1, "LAK": -0.1, "HSE06": -0.11}}}, "the O 1s shift of an atom drawn at random, with the hole, in eV": {"values": 48, "mean": {"r²SCAN": -0.06, "LAK": -0.06, "HSE06": -0.06}, "standard_deviation": {"r²SCAN": 0.35, "LAK": 0.36, "HSE06": 0.36}, "least": {"r²SCAN": -0.73, "LAK": -0.74, "HSE06": -0.75}, "most": {"r²SCAN": 0.66, "LAK": 0.7, "HSE06": 0.69}, "mean_by_the_atom's_neighbours,_or_for_a_hydroxyl's_H_by_its_O's": {"In2Ga (4 values)": {"r²SCAN": 0.01, "LAK": 0.02, "HSE06": 0.02}, "In2GaZn (3 values)": {"r²SCAN": -0.24, "LAK": -0.24, "HSE06": -0.24}, "In2Zn (4 values)": {"r²SCAN": -0.18, "LAK": -0.17, "HSE06": -0.19}, "In2Zn2 (3 values)": {"r²SCAN": -0.38, "LAK": -0.41, "HSE06": -0.41}, "In3Zn (5 values)": {"r²SCAN": -0.16, "LAK": -0.17, "HSE06": -0.16}, "InGa2 (7 values)": {"r²SCAN": 0.09, "LAK": 0.1, "HSE06": 0.09}, "InGaZn (9 values)": {"r²SCAN": -0.01, "LAK": 0.0, "HSE06": -0.01}}}, "the Zn 2p shift of an atom drawn at random, with the hole, in eV": {"values": 12, "mean": {"r²SCAN": 0.13, "LAK": 0.13, "HSE06": 0.13}, "standard_deviation": {"r²SCAN": 0.37, "LAK": 0.37, "HSE06": 0.38}, "least": {"r²SCAN": -0.36, "LAK": -0.36, "HSE06": -0.35}, "most": {"r²SCAN": 0.82, "LAK": 0.82, "HSE06": 0.83}}, "the binding energy of O 1s less Ga 2p's, less the same in crystalline β-Ga₂O₃, in eV": {"values": 6, "mean": {"r²SCAN": -0.32, "LAK": -0.29, "HSE06": -0.32}, "standard_deviation": {"r²SCAN": 0.06, "LAK": 0.07, "HSE06": 0.07}, "least": {"r²SCAN": -0.37, "LAK": -0.35, "HSE06": -0.39}, "most": {"r²SCAN": -0.22, "LAK": -0.19, "HSE06": -0.21}}, "the binding energy of O 1s less In 3d's, less the same in crystalline In₂O₃, in eV": {"values": 6, "mean": {"r²SCAN": 0.09, "LAK": 0.08, "HSE06": 0.07}, "standard_deviation": {"r²SCAN": 0.06, "LAK": 0.07, "HSE06": 0.06}, "least": {"r²SCAN": -0.02, "LAK": -0.04, "HSE06": -0.04}, "most": {"r²SCAN": 0.15, "LAK": 0.16, "HSE06": 0.14}}, "the binding energy of O 1s less Zn 2p's, less the same in crystalline ZnO, in eV": {"values": 6, "mean": {"r²SCAN": -0.31, "LAK": -0.29, "HSE06": -0.28}, "standard_deviation": {"r²SCAN": 0.06, "LAK": 0.08, "HSE06": 0.08}, "least": {"r²SCAN": -0.39, "LAK": -0.39, "HSE06": -0.37}, "most": {"r²SCAN": -0.24, "LAK": -0.19, "HSE06": -0.17}}}